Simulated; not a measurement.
{"formula": "Cu2HfIn", "space_group": "P6_3/mmc", "property": "electric field gradients and quadrupole couplings", "method": {"name": "r²SCAN", "program": "dft", "known_error": "In our tests on 74 crystals, 83 quadrupole couplings of various elements lay typically 10% from the measured ones, and within 25% four times in five, though small ones can be far off."}, "notes": ["The gradients are for atoms at rest. Vzz is the tensor's principal value of largest size. A coupling is the size of eQVzz/h, for the isotope's tabulated quadrupole moment Q (Stone, IAEA, INDC(NDS)-0833, 2021).", "Spin–orbit coupling is left out, which can move the gradients at and beside Hf and In. In our tests it moved some heavy elements' by next to nothing, and Bi's in Bi₂Se₃ by over half."], "caution": "Some of these results are doubtful; see the notes after them.", "values": {"sites": {"Cu": {"Vzz_1e21_V_per_m2": -1.46, "asymmetry": 0.0, "Vzz_axis": "along c (towards a neighbouring Cu)", "isotope": "63Cu", "quadrupole_coupling_size_MHz": 7.78, "highest_NQR_line_MHz": 3.89}, "Hf": {"Vzz_1e21_V_per_m2": -5.83, "asymmetry": 0.0, "isotope": "177Hf", "quadrupole_coupling_size_MHz": 475, "highest_NQR_line_MHz": 102}, "In": {"Vzz_1e21_V_per_m2": 13.3, "asymmetry": 0.0, "isotope": "115In", "quadrupole_coupling_size_MHz": 248, "highest_NQR_line_MHz": 41.4}}}, "structure": {"cell": {"a": 4.357, "c": 7.98}, "sites": [["Cu", "4f", "1/3", "2/3", 0.5973], ["Hf", "2c", "1/3", "2/3", 0.25], ["In", "2a", 0, 0, 0]], "relaxed_in": "r²SCAN", "starting_structure": "a calculated one from the Open Quantum Materials Database"}, "ground_state": {"method": "r²SCAN", "program": "dft", "energy_above_hull_meV_per_atom": 0, "magnetic_order": "none"}, "notes_on_the_results": {"notes": ["By Löwdin's projections, Cu's d orbitals hold 9.68 electrons, and dxy + dx²−y² − (dxz + dyz)/2 − dz² is +0.02, with z along the axis of Vzz. These counts move charge from anions to cations, so they compare only between sites with like neighbours, and to about 0.03 electron. A positive imbalance makes Vzz more positive, but uneven p orbitals, which aren't counted, often outweigh it.", "At Hf and In, a coarser mesh of k-points may change the gradient by up to a quarter, or by 0.04 × 10²¹ V/m² where it is small."]}, "run_times": {"this_property": ["r²SCAN single point with electric field gradients (8 atoms, 3,971 k-points): 18 s on 16 vCPUs (AMD EPYC).", "r²SCAN single point with electric field gradients (8 atoms, 1,800 k-points): 73 s on 4 vCPUs (Intel Xeon).", "r²SCAN single point (8 atoms, 1,008 k-points): 27 s on 4 vCPUs (Intel Xeon).", "Together these used 11 vCPU-minutes."]}}